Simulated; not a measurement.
{"formula": "K3Ac2BiS6", "space_group": "C2/m", "property": "relaxed structure and formation energy", "method": {"name": "r²SCAN+rVV10", "program": "dft", "known_error": "On compounds with a large volume per atom in our tests, it missed measured formation enthalpies by 0.06 eV per atom and volumes by 1.7% on average."}, "notes": ["A learned potential took the relaxation's first steps, and DFT finished it. No distortion of lower symmetry was looked for, except any that an order of spins or orbitals brings, so the crystal may be unstable against one.", "The values with spin–orbit coupling rest on a further run, with no atom moved. All the others leave it out. In our tests on four compounds of Pb, formation energies lay 0.12 eV per atom below measured enthalpies on average without the coupling, and 0.03 below with it.", "The hull is built from a list of measured and predicted phases of these elements, in the same method. Most of those were relaxed by a learned potential and then loosely by DFT, which in a few left the potential's cell as it was.", "Without spin–orbit coupling, which lowers free atoms of Tl, Pb, Bi and Po, the cohesive energy is too high.", "A label such as K1 counts that element's sites, in the structure's order.", "The formation energy is relative to bcc K, rhombohedral Bi, fcc Ac and orthorhombic S₈.", "Our list of phases has no other structure of this formula, so none was compared.", "Actinium has no stable isotope, so this crystal is radioactive.", "Without spin–orbit coupling, the gap in r²SCAN+rVV10 of a compound of Pb, Bi or Po can be far wider than the real one, as it is in PbTe and Bi₂Te₃.", "With spin–orbit coupling a gap in r²SCAN+rVV10 is usually too narrow, so it needn't be nearer the real one than the gap without."], "values": {"formation_energy_eV_per_atom": -1.776, "energy_above_hull_meV_per_atom": 3, "cohesive_energy_eV_per_atom": 4.4, "band_gap_eV": 3.32, "gap_is_direct": false, "least_direct_gap_eV": 3.46, "density_g_per_cm3": 4.58, "volume_Å3_per_atom": 29.37, "magnetic_order": "none", "formation_energy_with_spin_orbit_eV_per_atom": -1.744, "band_gap_with_spin_orbit_eV": 2.75, "least_direct_gap_with_spin_orbit_eV": 2.78, "dimensions_of_bonding": 3, "is_polar": false, "nearest_neighbours_Å": {"Bi–S": 2.87, "Ac–S": 2.98, "K–S": 3.19}, "neighbours": {"K1": "6 S (4 at 3.20 and 2 at 3.31 Å) [KS₆ octahedron, angles 81 to 99°]", "K2": "6 S (2 at 3.19, 2 at 3.20 and 2 at 3.31 Å) [KS₆ octahedron, angles 81 to 98°]", "Bi": "6 S (2 at 2.87 and 4 at 2.88 Å) [BiS₆ octahedron]", "Ac": "6 S (2 at 2.98 and 4 at 2.99 Å) [AcS₆ octahedron, angles 83 to 94°]", "S1": "1 Bi at 2.87 Å, 2 Ac at 2.98 Å and 3 K (2 at 3.19 and 1 at 3.31 Å)", "S2": "1 Bi at 2.88 Å, 2 Ac at 2.99 Å and 3 K (2 at 3.20 and 1 at 3.31 Å)"}, "lowest_mixture_of_other_formulas": [{"formula": "KAcS2", "space_group": "R-3m", "share_of_atoms": 0.667, "formation_energy_eV_per_atom": -2.193, "structure_is_by_analogy": true}, {"formula": "KBiS2", "space_group": "R-3m", "share_of_atoms": 0.333, "formation_energy_eV_per_atom": -0.952, "structure_is_from": "the Materials Project"}], "energy_above_that_mixture_meV_per_atom": 3}, "structure": {"cell": {"a": 7.462, "b": 12.924, "c": 7.721, "beta": 108.79}, "sites": [["K", "2a", 0, 0, 0], ["K", "4g", 0, 0.3349, 0], ["Bi", "2d", 0, 0.5, 0.5], ["Ac", "4h", 0, 0.1668, 0.5], ["S", "4i", 0.2503, 0, 0.716], ["S", "8j", 0.2333, 0.3391, 0.7174]], "relaxed_in": "r²SCAN+rVV10", "before_relaxation": {"source": "a calculated one from the Alexandria database", "space_group": "C2/m", "cell": {"a": 7.512, "b": 13.01, "c": 7.849, "beta": 108.6}, "sites": [["K", "2a", 0, 0, 0], ["K", "4g", 0, 0.3361, 0], ["Bi", "2d", 0, 0.5, 0.5], ["Ac", "4h", 0, 0.1669, 0.5], ["S", "4i", 0.2481, 0, 0.7116], ["S", "8j", 0.2322, 0.3388, 0.7132]]}}, "notes_on_the_results": {"notes": ["Through its 6 S, Bi shares edges with 6 Ac. Through its 6 S, Ac shares edges with 3 Bi and 3 Ac. That count leaves out K.", "No moments survive from a start with parallel spins.", "The band gap is indirect, from a point near k = (0.27, 0, 0.17) to the zone-boundary point k = (0.5, 0.5, −0.5). The least direct gap lies at a point near k = (0, 0.8, 0). Here k is in the reciprocal axes of the conventional cell."]}, "run_times": {"relaxation_and_ground_state": ["The learned potential PET-MAD, first guess at the structure, which DFT may not use (12 atoms): 16 s on 4 vCPUs (AMD EPYC).", "r²SCAN+rVV10 single point, 2 runs (12 atoms, 3×3×3 k-mesh): 22 s and 53 s (spin-polarised) on 4 vCPUs (AMD EPYC).", "r²SCAN+rVV10 single point (12 atoms, 5×5×5 k-mesh): 16 s on 16 vCPUs (AMD EPYC).", "r²SCAN+rVV10 relaxation (12 atoms, 3×3×3 k-mesh, 5 steps): 39 s on 16 vCPUs (AMD EPYC).", "r²SCAN+rVV10 single point with band energies, 2 runs (12 atoms, 3×3×3 k-mesh): 12 s (bands at 70 k-points) and 13 s (bands at 56 k-points) on 16 vCPUs (AMD EPYC).", "r²SCAN+rVV10 single point with band energies (12 atoms, 3×3×3 k-mesh, bands at 15 k-points): 25 s on 4 vCPUs (AMD EPYC).", "r²SCAN+rVV10+SOC single point with band energies, 2 runs (12 atoms, 3×3×3 k-mesh): 47 s (bands at 13 k-points) and 9.4 min (with a search for the band edges over many further k-points) on 16 vCPUs.", "Together these used 3.2 vCPU-hours."]}}